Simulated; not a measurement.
{"fragment": "MoO2(acac)", "formula": "MoC5H7O4", "abbreviations": {"acac": "acetylacetonate, C5H7O2"}, "face": "Mo(321)", "about": "Part of a network of reactions for the thermal atomic layer deposition of Mo on itself. The slab was cut from the crystal at rev-vdW-DF2's lattice (a = 3.149 Å), and is 8.2 Å thick, with its lowest 45% of atoms held. It has narrow (110) terraces, between close-packed steps. In rev-vdW-DF2's tests of this slab with Cl, CO and an adatom, a finer k-mesh than the energies' moved an energy of adsorption by up to 0.02 eV (0.9%), a wider cell (where the site was the same) by 0.010 eV (0.5%), and more held layers by 0.007 eV (0.4%), where the percentages are of those energies' mean size.", "method": "Plane-wave PAW DFT. rev-vdW-DF2 made the structures and vibrations, from starts that learned potentials proposed, and r²SCAN+rVV10, optB88-vdW and RPBE are single points on those structures. optB88-vdW is close kin to rev-vdW-DF2, so their agreement shows little, and RPBE has no dispersion, so it binds large fragments too weakly. A star marks what is adsorbed. Each fragment is alone in its cell on a clean face, where a film that grows is crowded and rough. Energies are electronic, with no zero-point energy unless they say so. The slab is Mo99, with its lowest 45 atoms held, in a cell of 1.67 nm² by 25 Å, with a dipole correction. Its k-mesh is 2×2 shifted for structures and 2×2 shifted for energies, which are extrapolated from a Gaussian smearing of 0.2 eV. Each energy had a search for lower electronic states. rev-vdW-DF2's also tested for a magnet, and the other methods have spin only where it found one. Free molecules and solids were relaxed in rev-vdW-DF2 too, in cells and meshes of their own, and each method has one cutoff for them and the slab. Atoms count as bonded within 1.22 times the sum of their covalent radii plus 0.1 Å, and hollows of different stacking aren't told apart. Wavenumbers are with the slab held still, so by the reduced mass the stretch of a bond to one of its atoms is too low, by up to about half where that atom is much the lighter.", "search": "The learned potential PET-MAD relaxed 112 starts, which were made by docking it at random sites. It then tried 96 changes to the lowest. Another learned potential relaxed 144 more starts. DFT relaxed 4 of the proposed structures.", "known_errors": ["Against 9 binding energies of H, O and small molecules on Ru, Rh and Ir, derived from measurements, the mean absolute error was 0.33 eV (29% of the mean size) in rev-vdW-DF2, 0.49 (43%) in r²SCAN+rVV10, 0.33 (29%) in optB88-vdW and 0.29 (25%) in RPBE. In rev-vdW-DF2, all of them were too strong. RPBE's error is mostly that of NH₃ and two alkanes, which it binds too weakly or not at all. In rev-vdW-DF2, 7 differences between them of over 0.2 eV (0.61 on average) were 25% off, and 100% had the right sign. So rev-vdW-DF2 missed our pass mark (0.2 eV and 25%, with differences under 50% off and 85% right in sign). Trends between faces are barely tested. No measured case had a halogen, a precursor or a large ligand, or was on Mo or a compound.", "In all 26 whole reactions that were checked against tabulated enthalpies (of metal halides, carbonyls and RuO₄), all four methods put the way from the gaseous precursor to the film too far uphill, by a mean 1.6 to 1.9 eV a molecule (47% to 57% of the mean size). Their spread doesn't show this error, and how it's shared among the steps is unknown.", "A random 75 early fragments were searched again, about three times as hard and from another seed. In rev-vdW-DF2 that found a state over 0.1 eV lower (3% of a mean formation energy) in 6 of them, by at most 0.8 eV. The larger ones among them had had about 50 to 65 starts on PET-MAD, where later ones have 112."], "first_starts_that_became_something_else_on_PET-MAD": {"MoO(acac)* + O*": 4, "MoO2* + acac*": 3, "MoO3(CH3CCC(CH3)O)* + H*": 2, "MoO2(CH3C(O)CC(CH3)O)* + H*": 2, "others": 1}, "formation_energy_eV": {"reaction": "Mo(solid) + 5 CH4(g) + 4 H2O(g) → MoO2(acac)* + 10.5 H2(g)", "rev-vdW-DF2": -0.7, "r²SCAN+rVV10": -0.61, "optB88-vdW": -0.88, "RPBE": 2.85, "range": "3.73 eV, 296% of their mean size (0.27 eV without RPBE)", "signs": "differ, but only by RPBE's"}, "in_rev-vdW-DF2": {"bonded": "Mo to 6 Mo; C to 2 Mo (×2); O to 1 Mo (×2); C to 1 Mo (×2); H to 1 Mo; O to 2 Mo; O to 3 Mo", "bonds_to_the_slab_Å": {"Mo1–Mo(s)": [2.63, 2.72, 2.73, 2.96, 3.07, 3.27], "C6–Mo(s)": [2.43, 2.68], "O7–Mo(s)": [2.12], "C8–Mo(s)": [2.27], "C10–Mo(s)": [2.56, 2.62], "C11–Mo(s)": [2.62], "H14–Mo(s)": [2.08], "O15–Mo(s)": [2.18], "O16–Mo(s)": [1.99, 2.17], "O17–Mo(s)": [2.05, 2.2, 2.22]}, "own_bonds_Å": {"C2–C6": 1.5, "Mo1–O7": 2.07, "C6–O7": 1.41, "C6–C8": 1.43, "C8–C10": 1.45, "C10–C11": 1.51, "C11–H14": 1.15, "Mo1–O15": 2.15, "C10–O15": 1.4, "Mo1–O16": 2.03, "Mo1–O17": 2.12}, "bader_charge_e": -2.69, "bader_charges_e": {"Mo1": 1.22, "C2": -0.02, "C6": 0.28, "O7": -1.09, "C8": -0.18, "C10": 0.3, "C11": -0.04, "O15": -1.09, "O16": -1.08, "O17": -1.11}, "work_function_eV": {"clean": 4.46, "with_it": 3.94}, "d_band_centre_of_the_bonded_atoms_when_clean_eV": -0.18, "largest_move_of_a_slab_atom_Å": 0.19, "wavenumbers_cm-1": "85 116 126 180 183 187 205 224 236 247 261 272 282 288 300 343 355 374 420 426 435 486 500 514 528 608 667 788 810 924 970 1001 1023 1034 1123 1196 1227 1312 1341 1365 1369 1409 1477 1506 2312 2572 2926 2950 3024 3029 3043", "poses_and_their_eV_above_it_on_the_structures_mesh": [["Mo to 6 Mo; C to 2 Mo (×2); O to 1 Mo (×2); C to 1 Mo (×2); H to 1 Mo; O to 2 Mo; O to 3 Mo", 0.0], ["Mo to 6 Mo; C to 1 Mo (×3); H to 1 Mo; O to 1 Mo (×2); C to 2 Mo; O to 2 Mo; O to 3 Mo", 0.27], ["Mo to 4 Mo; C to 1 Mo (×2); O to 2 Mo (×4); C to 2 Mo", 0.29], ["Mo to 5 Mo; C to 1 Mo; O to 2 Mo (×2); C to 2 Mo (×2); O to 1 Mo; O to 3 Mo", 0.29]], "structure_Å": "Mo1 0.00 0.00 0.89; C2 0.21 4.06 2.56; H3 0.81 3.55 3.34; H4 1.01 4.60 1.97; H5 -0.46 4.80 3.03; C6 -0.56 3.04 1.77; O7 0.28 2.01 1.31; C8 -1.91 2.75 2.15; H9 -2.35 3.40 2.92; C10 -2.67 1.59 1.76; C11 -3.99 1.39 2.47; H12 -4.22 2.23 3.14; H13 -3.96 0.45 3.05; H14 -4.92 1.19 1.82; O15 -2.04 0.37 1.45; O16 0.20 -1.92 1.52; O17 2.11 0.06 0.71; Mo(s) -0.60 -0.92 -1.50; Mo(s) 1.78 0.50 -1.43; Mo(s) -2.57 0.68 -0.64; Mo(s) -0.22 2.18 -0.75; Mo(s) -0.54 -3.14 0.14; Mo(s) 1.80 -1.86 0.06; Mo(s) -2.22 3.67 0.10; Mo(s) -4.57 2.26 0.07; Mo(s) 4.20 -0.29 0.03"}, "run_times": ["a search for a fragment's poses with the learned potential PET-MAD (116 atoms): 835 s on 16 vCPUs (Intel Xeon).", "relaxations with a learned potential, and not DFT (116 atoms): 32 s on one shared H100.", "rev-vdW-DF2 relaxation of a slab, 5 runs (99 to 116 atoms): 82 to 586 s each on 16 vCPUs (AMD EPYC, Intel Xeon).", "rev-vdW-DF2 single point on a slab, with a search for lower electronic states, 3 runs (99 to 116 atoms): 57 to 1,005 s each on 16 vCPUs (AMD EPYC, Intel Xeon).", "r²SCAN+rVV10 single point on a slab, with a search for lower electronic states, 2 runs (99 to 116 atoms): 197 to 381 s each on 16 vCPUs (AMD EPYC, Intel Xeon).", "optB88-vdW single point on a slab, with a search for lower electronic states, 2 runs (99 to 116 atoms): 90 to 141 s each on 16 vCPUs (AMD EPYC, Intel Xeon).", "RPBE single point on a slab, with a search for lower electronic states, 2 runs (99 to 116 atoms): 51 to 97 s each on 16 vCPUs (AMD EPYC).", "rev-vdW-DF2 force constants of an adsorbate by finite differences in the DFT code, 3 runs (116 atoms): 949 to 2,602 s each on 16 vCPUs (AMD EPYC, Intel Xeon)."]}